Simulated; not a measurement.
{"formula": "SrPdGeN", "space_group": "P4/nmm", "property": "electron–phonon coupling and superconductivity", "method": {"name": "Harmonic phonons and their coupling to the electrons by linear response in r²SCAN, without spin–orbit coupling, and then the isotropic Eliashberg equations, with an assumed μ* of 0.13, the conventional value (arXiv:cond-mat/9604124), which we take at the phonons' root mean square energy", "program": "dft", "known_error": "In our tests on 39 superconductors it gave 0.3 to 5.5 times the measured transition temperature, and typically 1.3 times, on 20 its λ was typically 1.5 times the value inferred from experiment, and a few metals that hardly superconduct, or don't, got transitions of up to 12 K."}, "notes": ["The mesh of phonons stands for a supercell 11 Å wide. The electrons' smearing of 0.4 eV, with which the phonons were calculated, can hide a weak charge-density wave. For the sums over the Fermi surface, the phonons and their coupling were interpolated onto a much denser mesh.", "A transition temperature of zero means that none was found down to 0.1 K.", "Our own script gets the gap at 0 K, which is Δ and not 2Δ, from the isotropic transition by Mitrović's fit, the coherence length from that gap, and the penetration depth from λ and the plasma energy, as means over directions for a crystal without defects."], "caution": "Some of these results are doubtful; see the notes after them.", "structure": {"origin_choice": 2, "cell": {"a": 3.956, "c": 9.17}, "sites": [["Sr", "2c", 0.25, 0.25, 0.3615], ["Pd", "2a", 0.75, 0.25, 0], ["Ge", "2c", 0.25, 0.25, 0.8322], ["N", "2c", 0.25, 0.25, 0.6363]], "relaxed_in": "r²SCAN", "starting_structure": "a guess, made by putting other elements into another crystal's structure, and relaxing or resizing it with learned potentials"}, "values": {"electron_phonon_coupling_lambda": 0.38, "lambda_by_the_element_that_moves": {"Sr": 0.08, "Pd": 0.09, "Ge": 0.11, "N": 0.1}, "three_lowest_branches_share_of_lambda_percent": 14, "most_strongly_coupled_share_of_the_zone_that_gives_half_of_lambda_percent": 41, "superconducting_temperature_K": 0.24, "superconducting_temperature_at_other_mu_star_K": {"0.10": 0.64, "0.16": 0}, "superconducting_temperature_anisotropic_K": 0.4, "superconducting_temperature_by_mcmillans_formula_K": 0.28, "superconducting_temperature_by_allen_and_dynes_formula_K": 0.28, "superconducting_gap_meV": 0.037, "london_penetration_depth_nm": 68, "coherence_length_nm": 2400, "sommerfeld_coefficient_with_phonon_enhancement_mJ_per_K2_per_mol_of_formula_units": 3.0, "states_of_both_spins_at_fermi_level_per_eV_per_atom": 0.23, "plasma_energy_eV": 3.4, "root_mean_square_fermi_speed_1e6_m_per_s": 0.58, "coupling_weighted_logarithmic_mean_phonon_energy_meV": 21, "coupling_weighted_root_mean_square_phonon_energy_meV": 27, "lambda_times_mean_square_phonon_energy_meV2": 270, "phonon_energy_below_which_half_of_lambda_lies_meV": 22, "highest_phonon_energy_meV": 98}, "ground_state": {"method": "r²SCAN", "program": "dft", "energy_above_hull_meV_per_atom": 0, "magnetic_order": "none"}, "notes_on_the_results": {"notes": ["The anisotropic transition temperature is from equations that let the gap vary over the Fermi surface, and follow the density of states away from the Fermi level. At a quarter of that temperature, the middle 90% of the states at the Fermi level have gaps of 0.019 to 0.069 meV, a spread of 94% of their mean. With a transition under 1 K, that spread is unsure, and isn't among the values.", "With an eighth of the points on the mesh for the Fermi surface, λ comes out within 1%, and the transition within 0.1 K. The full mesh's density of states is within 3% of the converged one. The phonons' own mesh wasn't refined. At q = (0, 0, 0.5), q = (0.5, 0, 0.5) and q = (0.5, 0.5, 0.5) in the reciprocal axes of the cell that is given, where a distortion would double the primitive cell, the phonons are merely interpolated, so an instability there could be missed."]}, "run_times": {"this_property": ["r²SCAN single point, 2 runs (8 atoms): 8 s (64 k-points) and 16 s (600 k-points) on 4 vCPUs (Intel Xeon).", "r²SCAN relaxation (8 atoms, 256 k-points, 3 steps): 18 s on 4 vCPUs (Intel Xeon).", "r²SCAN DFPT electron–phonon coupling with its ground state, Boltzmann resistivity and Eliashberg equations (8 atoms, 216 k-points, 8-point q-mesh, 4,096-point fine k- and q-mesh): 44 min on 16 vCPUs (Intel Xeon).", "Together these used 12 vCPU-hours."]}}